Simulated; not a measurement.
{"formula": "AgHgBrF2", "space_group": "P2_1/m", "property": "refractive index and optical absorption", "method": {"name": "r²SCAN+rVV10 by independent particles, moved to HSE06's gap, without excitons, local fields, phonons or spin–orbit coupling", "program": "dft", "known_error": "In our tests on 54 crystals with direct gaps over 1.2 eV, it missed the refractive index measured below the gap by 3% on average, while Abbe numbers were about a quarter too high, and absorption near the edge was often only half the measured."}, "notes": ["The onsets share the error of HSE06's gap. In our tests on 80 compounds of Cu or Ag, HSE06 missed the measured gap by 0.35 eV on average, and was usually too narrow.", "The remaining notes are on the crystal's structure and ground state.", "r²SCAN+rVV10 puts Cu's and Ag's filled d levels too high, so such a compound's gap is typically 1 to 2 eV too narrow, and can close."], "caution": "Some of these results are doubtful; see the notes after them.", "values": {"refractive_index_at_long_wavelengths": 2.04, "electronic_permittivity": 4.18, "refractive_index_at_589_nm": 2.18, "refractive_index_at_589_nm_by_polarisation": {"along b": 2.02, "at 43° from a": 2.14, "at 28° from c": 2.38}, "birefringence_at_long_wavelengths": 0.283, "birefringence_at_589_nm": 0.361, "abbe_number": null, "onset_of_direct_absorption_at_1_per_μm_eV": 2.02, "onset_above_band_gap_eV": 0.27, "onset_of_direct_absorption_at_10_per_μm_eV": 3.53, "direct_absorption_at_589_nm_per_μm": 1.2, "efficiency_of_an_ideal_solar_cell_0.5_μm_thick_by_direct_absorption_percent": 17.7}, "structure": {"cell": {"a": 6.101, "b": 4.205, "c": 7.629, "beta": 105.5}, "sites": [["Ag", "2e", 0.2341, 0.25, 0.4401], ["Hg", "2e", 0.1919, 0.25, 0.9036], ["Br", "2e", 0.5327, 0.25, 0.7737], ["F", "2e", 0.0097, 0.25, 0.1172], ["F", "2e", 0.9448, 0.25, 0.6164]], "relaxed_in": "r²SCAN+rVV10", "starting_structure": "a calculated one from the Alexandria database"}, "ground_state": {"method": "r²SCAN+rVV10", "program": "dft", "energy_above_hull_meV_per_atom": 52, "magnetic_order": "none"}, "notes_on_the_results": {"notes": ["Every transition is moved up by 1.12 eV, which makes the least direct gap 1.92 eV, as in HSE06. The band gap in HSE06 is 1.75 eV, and without phonons nothing is absorbed between the two.", "The transition across r²SCAN+rVV10's least direct gap, at Γ, is weak: its Kane energy 2|p|²/m is 0.18 eV, as a mean over polarisations. The first transition at that point whose mean Kane energy is 1 eV or more lies 1.77 eV higher.", "Some polarisation reaches 1 per μm at 1.93 eV, and at 2.40 eV all of them do, a spread of 0.47 eV. The first polarisation lies at 31° from c and the last at 3° from a, 72° apart.", "Up to 9 eV, the mean ε₂, smoothed by 0.1 eV, has peaks of 3.2 at 4.6 eV, 3.0 at 7.2 eV and 4.1 at 8.5 eV.", "Light of 589 nm lies above the direct gap, so the index there is the real part of a complex one, which we haven't tested and which can change fast with the wavelength. The mean index rises by 0.0696 from 656 to 486 nm, for an Abbe number of 17.0, which doesn't count, since the crystal absorbs at or near those wavelengths.", "Sunlight (AM1.5G) offers 21.2 mA/cm² above the band gap of 1.75 eV, of which a film 500 nm thick on a mirror, with no reflection at its front, absorbs 13.4 by direct transitions. With only the radiative loss of a perfect absorber with that gap, a film's efficiency would be 17.7%. That is as uncertain as the absorption near the edge.", "The shift exceeds the gap that it corrects, so the strength of the absorption near the edge is uncertain. If p, d or f levels of Hg form a band edge, spin–orbit coupling mixes them, which can brighten a weak or forbidden transition, though not one that parity forbids, and can shrink the spread between polarisations."]}, "run_times": {"this_property": ["HSE06 single point with band energies (10 atoms, 80 k-points, bands at 5 k-points): 39 s on 16 vCPUs (Intel Xeon).", "r²SCAN+rVV10 single point with independent-particle optics (10 atoms, 180 k-points, 98 bands, k·p interpolation between the k-points): 1.9 min on 4 vCPUs (Intel Xeon).", "r²SCAN+rVV10 single point with independent-particle optics (10 atoms, 180 k-points, 1 k-point for the optics, 15 empty bands): 53 s on 4 vCPUs (Intel Xeon).", "Together these used 22 vCPU-minutes."]}}